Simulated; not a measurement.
{"formula": "MgCu4Zn2", "space_group": "I4/mmm", "property": "plasma frequency and Fermi velocity", "method": {"name": "r²SCAN", "program": "The DFT code and BoltzTraP2 26.3.1", "known_error": "In our tests on 28 metals, its plasma frequencies missed the measured ones by 13% in the median and were mostly too high, most of all in the magnets Fe and FeSn, at 1.7 and 2.6 times the measured."}, "notes": ["BoltzTraP2 interpolated the bands from 511 irreducible k-points. The sums over the Fermi surface are at 300 K, without spin–orbit coupling. The plasma frequency is Drude's, unscreened. All electrons are taken to have one mean free path λ, which isn't calculated. Correlations that make electrons heavier are left out."], "values": {"plasma_frequency_eV": 6.93, "rms_fermi_velocity_1e5_m_per_s": 9.03, "resistivity_times_mean_free_path_1e-16_ohm_m2": 9.85, "lowest_plasma_frequency_eV": 6.83, "highest_plasma_frequency_eV": 6.98, "resistivity_times_mean_free_path_along_best_axis_1e-16_ohm_m2": 9.52, "resistivity_times_mean_free_path_along_worst_axis_1e-16_ohm_m2": 10.0}, "structure": {"cell": {"a": 6.246, "c": 4.844}, "sites": [["Mg", "2a", 0, 0, 0], ["Cu", "8h", 0.3049, 0.3049, 0], ["Zn", "4d", 0, 0.5, 0.25]], "relaxed_in": "r²SCAN", "starting_structure": "a calculated one from the Alexandria database"}, "ground_state": {"method": "r²SCAN", "program": "dft", "energy_above_hull_meV_per_atom": 83, "magnetic_order": "none"}, "notes_on_the_results": {"notes": ["The plasma frequency is 6.98 eV in the ab plane and 6.83 along c, with a root mean square of 6.93. On their own k-mesh, these sums have 0.30 states per eV and atom at the Fermi level.", "The resistivity times λ is 10.0 × 10⁻¹⁶ Ω m² in the ab plane and 9.52 along c, with a harmonic mean of 9.85."]}, "run_times": {"this_property": ["r²SCAN single point with band energies, 2 runs (7 atoms, 8×8×8 k-mesh): 12 s (bands at 84 k-points) and 20 s (bands at 244 k-points) on 4 vCPUs (Intel Xeon).", "r²SCAN single point with band energies, 3 runs (7 atoms, 8×8×8 k-mesh): from 8 s to 13 s (both of those: bands at 320 k-points) on 16 vCPUs (AMD EPYC), summing to 32 s.", "BoltzTraP2, band interpolation and Boltzmann transport, 3 runs (7 atoms, 5 bands): from 10 s (84 irreducible k-points) to 12 s (511 irreducible k-points) on 4 vCPUs (AMD EPYC), summing to 33 s.", "Together these used 13 vCPU-minutes."]}}